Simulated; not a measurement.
{"formula": "Y3Al5O12", "space_group": "Ia-3d", "property": "the electronic and static permittivities, Born charges and optical vibrations at Γ", "method": {"name": "a repeat of the dielectric response, starting from the crystal as relaxed in r²SCAN", "program": "VASP 6.6.1", "run_in": "r²SCAN", "the_first_calculation_was_run_in": "r²SCAN", "as_run": ["VASP calculated the response to a field from finite fields, and the vibrations at Γ from displacements in r²SCAN, for the crystal as our DFT code relaxed it."], "by_quantity": ["birefringence: r²SCAN, of the electrons alone, at long wavelengths; in size", "refractive index: r²SCAN, of the electrons alone, at long wavelengths"], "the_first_calculation_in_general": "Perturbation theory gives the electronic permittivity and, except in most magnets, the Born charges. Where it can't take the ground state's functional, another stands in. Harmonic vibrations give the ions' part. Against measurements, r²SCAN's electronic permittivity was typically 5% off (HSE06's 2%), at worst 31% high or 66% low, and the top frequency 3%. Across 120 crystals, r²SCAN's static permittivity was typically 4% off below 20, and 21% above. Our DFT code gives the electrons' response and force constants. A repeat uses VASP. Our own scripts take slopes where runs give only forces or Berry phases, impose symmetry and sum rules, find the modes, and apply Gonze and Lee's formulas.", "caveats": ["VASP's response to a field is on a fixed k-mesh, and unlike our DFT code's has no test of its own error."]}, "notes": ["VASP calculated the response to a field from finite fields, and the vibrations at Γ from displacements in r²SCAN, for the crystal as our DFT code relaxed it.", "VASP's response to a field is on a fixed k-mesh, and unlike our DFT code's has no test of its own error. We set its finite fields up to 2.5 times as strong as those from which VASP warns of tunnelling."], "structure": {"cell": {"a": 12.01}, "sites": [["Y", "24c", 0.125, 0, 0.25], ["Al", "16a", 0, 0, 0], ["Al", "24d", 0.375, 0, 0.25], ["O", "96h", 0.0307, 0.0504, 0.6489]], "relaxed_in": "r²SCAN", "starting_structure": "a measured one from the Crystallography Open Database"}, "values": {"electronic_permittivity": 3.39, "static_permittivity": 11.0, "refractive_index": 1.841, "birefringence": 0, "lowest_optical_vibration_at_Γ_in_cm⁻¹": 121, "highest_vibration_at_Γ_without_the_longitudinal_shift_in_cm⁻¹": 871, "highest_vibration_at_Γ_with_the_longitudinal_shift_in_cm⁻¹": 871}, "notes_on_the_results": {"notes": ["Electronic permittivity ε∞, with the ions held: 3.39. Well below the gap and above the vibrations, the mean gives a refractive index of 1.841.", "Born charges in e, as means over directions: Y +3.66, Al1 +3.01 (principal values +2.83, +2.83 and +3.35), Al2 +2.67 (principal values +2.50, +2.50 and +3.00), O −2.08.", "Static permittivity, with the ions free and the cell held: 11.0. Of the 7.56 that the ions add to the mean, 1.63 comes from the vibration at 161 cm⁻¹ (kinetic energy 64% Y, 19% O and 17% Al), 1.09 from that at 454 cm⁻¹ (73% Al and 24% O) and 0.92 from that at 436 cm⁻¹ (63% O and 36% Al). The polar vibrations' mean frequency, weighted by what each adds and taken over inverse squares, is 263 cm⁻¹. That leaves out those under 161 cm⁻¹, which together add only 0.09.", "Optical vibrations at Γ, without the longitudinal shift, run from 121 to 871 cm⁻¹, and number 237. The lowest one's kinetic energy is 83% Y and 11% O, and the highest one's 59% O and 41% Al. With the field that a long polar wave brings, the polar vibrations reach 859 cm⁻¹ at most, so the highest frequency is still the 871 of one that isn't polar."]}, "run_times": {"this_calculation": ["VASP, r²SCAN finite-field permittivity and Born charges with their ground state (80 atoms, 2×2×2 k-mesh): 5.8 h on 16 vCPUs (AMD EPYC).", "VASP, r²SCAN forces in one displaced cell for Γ phonons, 11 runs (80 atoms, 3×3×3 k-mesh): 23 to 57 min each on 16 vCPUs, summing to 6.9 h.", "Together these used 204 vCPU-hours."]}}